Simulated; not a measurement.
{"material": "amorphous Ti₀.₈Zr₀.₂O₂ on SiGe₃", "family": "amorphous insulators on silicon, germanium and other cubic channels", "design": {"channel": "SiGe3", "host": "Ti", "guest": "Zr", "share": 0.2, "nitrogen": 0}, "what": "one cell of amorphous Ti₀.₈Zr₀.₂O₂", "formula": "Ti28Zr7O70", "method": "Quenched from the melt with the learned potential PET-MAD, which also gave the vibrations, and relaxed with its cell in r²SCAN (our DFT code). The gap with vibrations is from one snapshot, so its difference from the gap at rest is noisy. A gap is at Γ. It passes over one filled level for every 20 anions, and up to as many empty ones that are spread over fewer than ten atoms. Our DFT code is version 0.2.0, and VASP is version 6.6.1, in our patched build r10. PET-MAD gives forces in two ways, as the gradient of its energy and by a quicker direct prediction, which needn't agree with it. This cell was quenched with the gradient, and the glasses in the method's own check against measurements with the direct forces. The optical permittivity is from r²SCAN in VASP.", "check_against_measurements": {"summary": "This method failed its check, against internal photoemission from one group on 12 channels and photoemission from seven groups on silicon. Between channels, a change in the insulator's conduction edge over the channel's valence edge was 0.68 eV off (root mean square), where 0.5 was allowed and predicting no change gives 0.70. A change of insulator was 0.69 eV off for electrons, against 0.64, and 0.87 for holes, against 0.92. Without silica, both were about twice as far off as predicting no change. Against internal photoemission, the conduction edges of insulators other than silica lay 0.5 eV too low on silicon, on average, and 0.5 eV too high on germanium. Barriers for holes were 0.7 eV too high on average, and Al₂O₃'s and HfO₂'s on silicon 0.9 to 2.3 eV too high. Nine of the alloy channels weren't compared, SiGe among them. The channel's gap, which the barrier for electrons subtracts, is unchecked, as are the density, the permittivity and the bonds.", "properties": {}}, "caveats": ["By our own rule, a cell is partly crystallised if its cations' strongest Bragg peak is over half a perfect crystal's. Glassy ones have 0.15 to 0.4 of it, and some lie between.", "The hybrid's gaps of these glasses can miss those of real films by about 2 eV either way. Silica's is 9.9 eV against a measured 8.9 (Afanas'ev and Stesmans, 2000)."], "quench_ps": 14.1, "partly_crystallised": false, "density_g_cm3": 3.595, "optical_permittivity_zz": 4.49, "gap_ev": {"r2scan": 3.508, "hse06": 4.703, "dielectric_dependent_pbe0": 5.207, "dielectric_dependent_pbe0_with_vibrations": 5.032}, "cations": {"Ti": {"anions_around": 5.214, "median_bond_angstrom": 1.896}, "Zr": {"anions_around": 6.143, "median_bond_angstrom": 2.129}}, "largest_force_left_ev_angstrom": 0.045, "structure_from_learned_potential": {"lattice_angstrom": [[11.288, 0.0, 0.0], [0.0, 11.288, 0.0], [0.0, 0.0, 11.288]], "sites_fractional": [["O", 0.466, 0.0058, 0.5293], ["O", 0.2966, 0.1408, 0.2373], ["O", 0.2728, 0.9353, 0.8799], ["O", 0.8078, 0.2395, 0.4201], ["O", 0.5053, 0.8156, 0.3926], ["O", 0.7542, 0.809, 0.3624], ["O", 0.4445, 0.3772, 0.1331], ["Zr", 0.1501, 0.2535, 0.6321], ["Ti", 0.2167, 0.1119, 0.3742], ["O", 0.7406, 0.0399, 0.9906], ["Ti", 0.0126, 0.0166, 0.663], ["O", 0.6699, 0.7787, 0.9024], ["O", 0.1567, 0.0847, 0.7244], ["Zr", 0.1608, 0.5021, 0.8119], ["Zr", 0.7425, 0.117, 0.7991], ["O", 0.1913, 0.6698, 0.8907], ["Ti", 0.421, 0.0639, 0.1332], ["O", 0.0273, 0.3983, 0.7238], ["O", 0.067, 0.615, 0.687], ["O", 0.0572, 0.4458, 0.9496], ["Ti", 0.8496, 0.141, 0.0741], ["Ti", 0.0477, 0.4083, 0.1175], ["Ti", 0.1559, 0.1494, 0.0938], ["O", 0.392, 0.9122, 0.2087], ["O", 0.1405, 0.9891, 0.1577], ["O", 0.2506, 0.7833, 0.0695], ["Ti", 0.5141, 0.4926, 0.2273], ["O", 0.5183, 0.2407, 0.4471], ["O", 0.4318, 0.3281, 0.6299], ["O", 0.8883, 0.4496, 0.5326], ["Ti", 0.7369, 0.7236, 0.231], ["O", 0.6894, 0.8821, 0.5967], ["O", 0.2645, 0.1791, 0.5115], ["O", 0.7826, 0.2246, 0.1917], ["Zr", 0.6387, 0.205, 0.3234], ["O", 0.277, 0.7263, 0.3142], ["Ti", 0.4594, 0.6293, 0.6948], ["O", 0.0018, 0.1629, 0.5922], ["O", 0.0812, 0.8521, 0.753], ["Ti", 0.9305, 0.2369, 0.299], ["O", 0.1907, 0.322, 0.1036], ["O", 0.0665, 0.7878, 0.2443], ["O", 0.6038, 0.8151, 0.141], ["Zr", 0.6437, 0.5977, 0.894], ["Ti", 0.7896, 0.3302, 0.5618], ["Ti", 0.4812, 0.7561, 0.228], ["Ti", 0.2314, 0.8638, 0.2096], ["O", 0.2428, 0.7726, 0.581], ["O", 0.4498, 0.6806, 0.9033], ["O", 0.9991, 0.2196, 0.1262], ["Zr", 0.3672, 0.8661, 0.4947], ["O", 0.529, 0.4953, 0.7942], ["Ti", 0.4778, 0.1525, 0.6058], ["Ti", 0.3325, 0.6455, 0.9953], ["O", 0.6561, 0.4106, 0.5353], ["O", 0.872, 0.0221, 0.7439], ["O", 0.4172, 0.625, 0.143], ["O", 0.9556, 0.3864, 0.2717], ["O", 0.0223, 0.8654, 0.9852], ["O", 0.6246, 0.1559, 0.6613], ["O", 0.1124, 0.5394, 0.1953], ["O", 0.4579, 0.8008, 0.6657], ["Ti", 0.6317, 0.9182, 0.9829], ["Ti", 0.0912, 0.7669, 0.6076], ["O", 0.1443, 0.4015, 0.5237], ["O", 0.1222, 0.1243, 0.9468], ["O", 0.8386, 0.7899, 0.1223], ["O", 0.2427, 0.9516, 0.3923], ["O", 0.6592, 0.5307, 0.0702], ["O", 0.6197, 0.9744, 0.8168], ["Ti", 0.4028, 0.389, 0.7793], ["Zr", 0.8975, 0.3834, 0.8614], ["O", 0.2375, 0.3261, 0.7825], ["O", 0.0646, 0.6398, 0.4603], ["O", 0.8804, 0.4151, 0.0563], ["O", 0.325, 0.1524, 0.0168], ["O", 0.389, 0.119, 0.7413], ["O", 0.5438, 0.1388, 0.1881], ["Ti", 0.1511, 0.8288, 0.8988], ["O", 0.0657, 0.1639, 0.3492], ["O", 0.3199, 0.5373, 0.728], ["Ti", 0.97, 0.8777, 0.134], ["O", 0.5891, 0.6406, 0.2805], ["Ti", 0.3472, 0.333, 0.0249], ["O", 0.4518, 0.3017, 0.9022], ["O", 0.6276, 0.6698, 0.7189], ["O", 0.9006, 0.0185, 0.1666], ["O", 0.4348, 0.4566, 0.3564], ["O", 0.6472, 0.3936, 0.2657], ["Ti", 0.6471, 0.9005, 0.4425], ["Ti", 0.0342, 0.5038, 0.5638], ["Ti", 0.5006, 0.411, 0.5006], ["Ti", 0.2699, 0.0885, 0.8478], ["O", 0.3053, 0.4813, 0.9548], ["Ti", 0.1298, 0.6534, 0.3086], ["O", 0.6724, 0.0399, 0.3792], ["O", 0.017, 0.9009, 0.5481], ["O", 0.472, 0.567, 0.5538], ["O", 0.8061, 0.2871, 0.719], ["O", 0.4898, 0.9793, 0.0109], ["Ti", 0.6105, 0.8328, 0.7254], ["O", 0.8439, 0.2201, 0.9242], ["Ti", 0.7701, 0.4584, 0.1672], ["O", 0.7912, 0.5164, 0.8481], ["O", 0.8218, 0.5855, 0.2453]]}, "structure_after_r2scan": {"lattice_angstrom": [[11.415, 0.105, -0.113], [0.105, 11.171, 0.086], [-0.113, 0.086, 11.228]], "sites_fractional": [["O", 0.4524, 0.0086, 0.5326], ["O", 0.2993, 0.1375, 0.2378], ["O", 0.2701, 0.9378, 0.8807], ["O", 0.8089, 0.2368, 0.4189], ["O", 0.5158, 0.817, 0.3933], ["O", 0.7699, 0.7975, 0.3639], ["O", 0.4417, 0.378, 0.1377], ["Zr", 0.1494, 0.2578, 0.6294], ["Ti", 0.2221, 0.1099, 0.375], ["O", 0.7387, 0.0435, 0.9893], ["Ti", 0.0127, 0.0222, 0.6598], ["O", 0.6639, 0.773, 0.9053], ["O", 0.1562, 0.0881, 0.7223], ["Zr", 0.1592, 0.506, 0.8148], ["Zr", 0.7441, 0.1183, 0.7953], ["O", 0.1911, 0.6758, 0.8879], ["Ti", 0.4216, 0.062, 0.1345], ["O", 0.0275, 0.4028, 0.7215], ["O", 0.0675, 0.6213, 0.6878], ["O", 0.0549, 0.4481, 0.9488], ["Ti", 0.8459, 0.1427, 0.0731], ["Ti", 0.045, 0.4079, 0.119], ["Ti", 0.1534, 0.1484, 0.0931], ["O", 0.3927, 0.9066, 0.207], ["O", 0.1393, 0.9884, 0.157], ["O", 0.2459, 0.7845, 0.0693], ["Ti", 0.518, 0.4941, 0.2247], ["O", 0.5178, 0.2412, 0.4458], ["O", 0.4283, 0.3311, 0.6249], ["O", 0.8863, 0.4571, 0.5264], ["Ti", 0.7473, 0.7156, 0.2299], ["O", 0.692, 0.872, 0.5992], ["O", 0.2642, 0.1826, 0.5118], ["O", 0.7805, 0.2321, 0.1887], ["Zr", 0.6391, 0.2015, 0.3275], ["O", 0.2715, 0.7195, 0.3178], ["Ti", 0.4542, 0.6275, 0.699], ["O", 0.0012, 0.173, 0.5893], ["O", 0.0799, 0.859, 0.75], ["Ti", 0.9327, 0.2279, 0.2999], ["O", 0.1872, 0.3204, 0.1076], ["O", 0.0682, 0.7889, 0.244], ["O", 0.6172, 0.8188, 0.1435], ["Zr", 0.6402, 0.5905, 0.8953], ["Ti", 0.7938, 0.3344, 0.5563], ["Ti", 0.4965, 0.7605, 0.2258], ["Ti", 0.2315, 0.8603, 0.2126], ["O", 0.2438, 0.7759, 0.5818], ["O", 0.4451, 0.6781, 0.8984], ["O", 0.9968, 0.2153, 0.1247], ["Zr", 0.3736, 0.861, 0.4957], ["O", 0.5257, 0.4885, 0.796], ["Ti", 0.4722, 0.1547, 0.6058], ["Ti", 0.3314, 0.6494, 0.9951], ["O", 0.6566, 0.4122, 0.5328], ["O", 0.8721, 0.0247, 0.7363], ["O", 0.4256, 0.6347, 0.1412], ["O", 0.9588, 0.3778, 0.2737], ["O", 0.0182, 0.8744, 0.9828], ["O", 0.6177, 0.1568, 0.6646], ["O", 0.1067, 0.5387, 0.197], ["O", 0.4583, 0.8014, 0.6672], ["Ti", 0.6318, 0.9206, 0.9786], ["Ti", 0.0934, 0.7731, 0.604], ["O", 0.1405, 0.4092, 0.5211], ["O", 0.1221, 0.1308, 0.9429], ["O", 0.8467, 0.7832, 0.1217], ["O", 0.2475, 0.9471, 0.3895], ["O", 0.6562, 0.5194, 0.0719], ["O", 0.6235, 0.9725, 0.8144], ["Ti", 0.3998, 0.3831, 0.7773], ["Zr", 0.8996, 0.3835, 0.8593], ["O", 0.2361, 0.3269, 0.7852], ["O", 0.0612, 0.6484, 0.4622], ["O", 0.8808, 0.4133, 0.0546], ["O", 0.3224, 0.1514, 0.0188], ["O", 0.3853, 0.1285, 0.7439], ["O", 0.544, 0.1349, 0.1917], ["Ti", 0.1478, 0.8354, 0.8993], ["O", 0.07, 0.1568, 0.3484], ["O", 0.3176, 0.5349, 0.7313], ["Ti", 0.9702, 0.8791, 0.1332], ["O", 0.5995, 0.6384, 0.2804], ["Ti", 0.3427, 0.3345, 0.0302], ["O", 0.4456, 0.3023, 0.91], ["O", 0.6226, 0.6632, 0.7206], ["O", 0.8969, 0.019, 0.1719], ["O", 0.4374, 0.4654, 0.3543], ["O", 0.6451, 0.3899, 0.2704], ["Ti", 0.6618, 0.8871, 0.4406], ["Ti", 0.0301, 0.5097, 0.5652], ["Ti", 0.5018, 0.4145, 0.4985], ["Ti", 0.2682, 0.0938, 0.8486], ["O", 0.2976, 0.486, 0.9645], ["Ti", 0.1276, 0.6512, 0.3123], ["O", 0.6762, 0.0337, 0.3856], ["O", 0.0203, 0.911, 0.5418], ["O", 0.4656, 0.5693, 0.5556], ["O", 0.807, 0.2879, 0.7139], ["O", 0.4912, 0.9791, 0.0101], ["Ti", 0.6099, 0.828, 0.7269], ["O", 0.8474, 0.2185, 0.9209], ["Ti", 0.7697, 0.443, 0.1679], ["O", 0.7884, 0.5145, 0.848], ["O", 0.8233, 0.5712, 0.2435]]}, "run_times": ["r²SCAN and HSE06 on the channel's crystal in our DFT code (8 atoms): 227 s on 16 vCPUs (AMD EPYC).", "melt and quench of the insulator on the channel with PET-MAD, 10 runs (224 atoms): 1,045 to 4,092 s each on 16 vCPUs (AMD EPYC).", "r²SCAN relaxation of the stack in our DFT code, 10 runs (224 atoms): 155 to 643 s each on 16 vCPUs (AMD EPYC, Intel Xeon).", "melt, quench and vibrations of the glass with PET-MAD, on its energy's gradient, 6 runs (105 atoms): 2,030 to 4,147 s each on 4 vCPUs (AMD EPYC, Intel Xeon).", "r²SCAN relaxation of the glass in our DFT code, 6 runs (105 atoms): 152 to 513 s each on 16 vCPUs (AMD EPYC, Intel Xeon).", "levels of the glass in our DFT code, once with HSE06 and twice with dielectric-dependent PBE0, 6 runs (105 atoms): 256 to 334 s each on 16 vCPUs (AMD EPYC)."]}